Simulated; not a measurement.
{"formula": "ZnNiMnO(PO4)2", "space_group": "Pnma", "property": "effective masses", "method": {"name": "r²SCAN+U without spin–orbit coupling or phonons, as the bare bands' conductivity masses, averaged over each edge's carriers at 300 K", "program": "The DFT code and BoltzTraP2 26.3.1"}, "notes": ["A carrier's mass is the harmonic mean over directions.", "The distance to the next band is the least at one k-point, among the states within 0.1 eV of the edge.", "A density-of-states mass is that of one band with both spins which would hold as many carriers.", "The moments are held in their order, which a real crystal may have lost at 300 K. Another order, even of nearly the same energy, can halve or double a heavy mass.", "Values are capped at 50 mₑ. A heavier mass is only rough, and the interpolation's noise can make it far too light.", "These masses can depend strongly on the U, and with the same U two codes differed by a quarter in one of our tests. Real carriers in such a crystal may hop as small polarons, which are left out.", "The remaining notes are on the crystal's structure and ground state.", "In our tests on oxides, the gap in r²SCAN with a U missed measured ones by 0.5 eV on average, and was about as often too wide as too narrow.", "r²SCAN+U can choose the wrong magnetic order, or give one to a crystal that really has none."], "caution": "Some of these results are doubtful; see the notes after them.", "values": {"electron_mass_mₑ": 1.0, "electron_masses_by_direction_mₑ": {"along b": 0.34, "along a": 18, "along c": "over 50"}, "electron_density_of_states_mass_mₑ": 2.6, "effective_density_of_conduction_states_at_300_K_per_cm3": 1e+20, "conduction_bottom_at": "Γ", "distance_to_the_next_conduction_band_of_its_spin_eV": 0.0, "distance_to_the_conduction_bottom_of_the_other_spin_eV": 1.19, "hole_mass_mₑ": 7.9, "hole_masses_by_direction_mₑ": {"along b": 2.8, "along c": "over 50", "along a": "over 50"}, "hole_density_of_states_mass_mₑ": 6.0, "effective_density_of_valence_states_at_300_K_per_cm3": 3.7e+20, "valence_top_at": "Γ", "distance_to_the_next_valence_band_of_its_spin_eV": 0.0, "distance_to_the_valence_top_of_the_other_spin_eV": 0.32}, "structure": {"cell": {"a": 13.95, "b": 6.117, "c": 7.443}, "sites": [["Zn", "4c", 0.1666, 0.25, 0.1931], ["Ni", "4a", 0, 0, 0], ["Mn", "4c", 0.1113, 0.25, 0.6657], ["P", "4c", 0.2934, 0.25, 0.5894], ["P", "4c", 0.4414, 0.25, 0.1384], ["O", "4c", 0.0123, 0.25, 0.1989], ["O", "4c", 0.0483, 0.25, 0.8653], ["O", "4c", 0.2114, 0.25, 0.4454], ["O", "4c", 0.2356, 0.25, 0.7662], ["O", "4c", 0.4966, 0.25, 0.9638], ["O", "8d", 0.1262, 0.5549, 0.6525], ["O", "8d", 0.1442, 0.5432, 0.0795]], "relaxed_in": "r²SCAN+U (U = 2.4 eV on Ni and 1.7 eV on Mn)", "starting_structure": "a calculated one from the Alexandria database"}, "ground_state": {"method": "r²SCAN+U", "program": "dft", "energy_above_hull_meV_per_atom": 50, "magnetic_order": "ferrimagnetic", "kind_of_order_is_decided_in_this_method": false}, "notes_on_the_results": {"notes": ["Electrons, whose edge lies at Γ: 0.34 mₑ along b, 18.2 along a and 66 along c, with a harmonic mean of 1.00. Their density-of-states mass, that of one band with both spins which would hold as many carriers as all their valleys do, is 2.55 mₑ. At the edge's own wavevector, the next band of its spin lies 0.06 eV higher. Among the states within 0.1 eV of the edge, that vertical distance falls to zero. The other spin's edge lies about 1.19 eV higher.", "Holes, whose edge lies at Γ: 2.79 mₑ along b, 57 along c and 160 along a, with a harmonic mean of 7.86. Their density-of-states mass, that of one band with both spins which would hold as many carriers as all their valleys do, is 5.96 mₑ. At the edge's own wavevector, the next band of its spin lies 0.02 eV lower. Among the states within 0.1 eV of the edge, that vertical distance falls to zero. The other spin's edge lies about 0.32 eV lower.", "The gap of these bands, 1.43 eV, is well under HSE06's, 2.66, but HSE06 can overstate the gaps of such compounds, so either may be the nearer.", "The remaining notes are on the crystal's structure and ground state.", "The magnetic order is undecided, since the lowest states are too close to rank with confidence.", "The gap depends on the order: in r²SCAN+U and on the same k-points, another state, with opposed spins and no net moment, has a gap that is 0.15 eV wider."], "on_the_method": {"known_error": "We have no test on magnets or on bands as narrow as its holes', whose masses depend strongly on the functional and the U, and whose real carriers often hop as small polarons."}}, "run_times": {"this_property": ["r²SCAN+U single point with band energies, 10 runs (56 atoms, 64 k-points, spin-polarised): from 63 s (bands at 24 k-points) to 6.0 min (bands at 160 k-points) on 16 vCPUs, summing to 33 min.", "BoltzTraP2, band interpolation and Boltzmann transport (56 atoms, 10 bands, 623 irreducible k-points): 9 s on 4 vCPUs (AMD EPYC).", "Together these used 8.9 vCPU-hours."]}}